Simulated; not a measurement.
{"formula": "FeIn2TeO8", "space_group": "Cmmm", "property": "lattice thermal conductivity", "of": {"temperature_K": 300}, "method": {"name": "the phonons' Boltzmann equation with three-phonon, four-phonon and isotope scattering but none by electrons or spins, and wave-like tunnelling between branches, on forces from r²SCAN+U", "program": "The DFT code, phono3py 4.13 and FourPhonon 1.3, with our own scripts for the force constants", "known_error": "In our test on six metals, against the lattice's part in published calculations that have the electrons' scattering, three came within 15% and three were about 2 to 4 times too high, and four carbides and nitrides that we checked for their high values were 4 to 9 times too high."}, "notes": ["The conductivity is a mean over directions, for the perfect lattice as it is at 0 K, whether or not that survives to this temperature.", "The force constants were fitted to the forces in 58 randomly displaced supercells, without the long-range forces of Born charges, which need a gap.", "The forces are those of the antiferromagnetic state that was calculated, at 0 K. Heat that the spins carry is left out, and so is their scattering of phonons. That scattering would lower the lattice's part, above all where the spins are disordered.", "The strongest bonds set the cubic forces' share, which says little of a loosely held atom.", "The carriers' medians are weighted by the heat that each mode carries, and that of the free path needn't be the product of the other two. These medians follow whichever modes still carry the heat, so more scattering can raise them.", "Branches are counted from the lowest at each wavevector.", "The phonons' mesh has 686 wavevectors, and a listed mode's share of the heat is that of all its equivalent wavevectors together. The modes nearest Γ also stand for the longer waves that the mesh misses, so their shares, and those of the lowest frequencies, depend on the mesh.", "Tunnelling between branches is in the conductivity, and is left out of the shares of the heat and of the medians.", "The crystal is taken as perfectly ordered, and any mixing of its elements on one kind of site, as in a solid solution, would usually lower the conductivity, and greatly if their masses differ widely.", "An element's sites are numbered in the order in which the structure lists them.", "The heat capacity and the diffusivity too are the vibrations' alone.", "The supercells' electrons are smeared by 0.2 eV, which weakens any anomaly that comes from the Fermi surface.", "Wavevectors q are in the reciprocal axes of the conventional cell.", "The values leave out spin–orbit coupling.", "The remaining notes are on the crystal's structure and ground state.", "r²SCAN+U can choose the wrong magnetic order, or give one to a crystal that really has none."], "caution": "Some of these results are doubtful; see the notes after them.", "values": {"conductivity_W_per_m_K": 12, "conductivity_by_axis_W_per_m_K": {"a": 14, "b": 8.4, "c": 12}, "isotopically_pure_conductivity_W_per_m_K": 12, "conductivity_in_100_nm_grains_W_per_m_K": 8.3, "conductivity_by_axis_within_one_100_nm_grain_W_per_m_K": {"a": 9.5, "b": 6.5, "c": 8.8}, "frequency_below_which_heat_is_carried_in_100_nm_grains_cm-1": {"50%": 109, "90%": 242}, "percent_of_heat_by_the_lowest_three_branches_in_100_nm_grains": 53, "lattice_thermal_diffusivity_mm2_per_s": 4.3, "isochoric_heat_capacity_MJ_per_m3_K": 2.69, "heat_carriers": {"median_free_path_nm": 28, "median_speed_km_per_s": 3.6, "median_lifetime_ps": 6.9, "percent_of_heat_capacity_that_carries_half_the_heat": 1.9}, "frequency_below_which_heat_is_carried_cm-1": {"50%": 90, "90%": 207}, "percent_of_heat_by_frequency_cm-1": {"0 to 50": 18, "50 to 100": 39, "100 to 150": 22, "150 to 200": 10, "200 to 250": 4, "250 to 300": 2, "over 300": 5}, "percent_of_heat_by_branch": {"1": 22, "2": 24, "3": 18, "4": 3, "5": 4, "6": 8, "7 to 36": 21}, "modes_that_carry_the_most_heat": [{"branch": 3, "at": "q = (1/7, 1/7, 0)", "equivalent_wavevectors": 4, "frequency_cm-1": 61, "speed_km_per_s": 7.1, "lifetime_ps": 22, "percent_of_heat": 2.6}, {"branch": 2, "at": "q = (1/7, 0, 0)", "equivalent_wavevectors": 2, "frequency_cm-1": 32, "speed_km_per_s": 4.3, "lifetime_ps": 80, "percent_of_heat": 2.0}, {"branch": 2, "at": "q = (0, 0, 1/7)", "equivalent_wavevectors": 2, "frequency_cm-1": 33, "speed_km_per_s": 4.2, "lifetime_ps": 76, "percent_of_heat": 2.0}, {"branch": 3, "at": "q = (1/7, 0, 0)", "equivalent_wavevectors": 2, "frequency_cm-1": 58, "speed_km_per_s": 7.8, "lifetime_ps": 23, "percent_of_heat": 1.9}, {"branch": 1, "at": "q = (0, 1/7, 1/7)", "equivalent_wavevectors": 4, "frequency_cm-1": 36, "speed_km_per_s": 3.9, "lifetime_ps": 53, "percent_of_heat": 1.9}, {"branch": 3, "at": "q = (1/7, 1/7, 1/7)", "equivalent_wavevectors": 8, "frequency_cm-1": 82, "speed_km_per_s": 6.8, "lifetime_ps": 9.5, "percent_of_heat": 1.9}, {"branch": 3, "at": "q = (0, 0, 1/7)", "equivalent_wavevectors": 2, "frequency_cm-1": 56, "speed_km_per_s": 7.3, "lifetime_ps": 22, "percent_of_heat": 1.7}, {"branch": 3, "at": "q = (1/7, 0, 1/7)", "equivalent_wavevectors": 4, "frequency_cm-1": 80, "speed_km_per_s": 7.3, "lifetime_ps": 13, "percent_of_heat": 1.6}], "heat_capacity_weighted_anharmonic_linewidth_percent_of_frequency": 2.0, "cubic_forces_at_classical_thermal_displacements_percent_of_harmonic": 16, "four_phonon_percent_of_heat_carrying_phonons_scattering": 7, "tunnelling_percent_of_conductivity": 4}, "structure": {"cell": {"a": 6.522, "b": 6.863, "c": 6.331}, "sites": [["Fe", "2a", 0, 0, 0], ["In", "4l", 0, 0.5, 0.2462], ["Te", "2d", 0, 0, 0.5], ["O", "4g", 0.2806, 0, 0], ["O", "4h", 0.2909, 0, 0.5], ["O", "8n", 0, 0.1815, 0.2627]], "relaxed_in": "r²SCAN+U (U = 2.5 eV on Fe)", "starting_structure": "a calculated one from the Alexandria database"}, "ground_state": {"method": "r²SCAN+U", "program": "dft", "energy_above_hull_meV_per_atom": 124, "magnetic_order": "antiferromagnetic"}, "notes_on_the_results": {"notes": ["In r²SCAN+U the crystal has no gap, or one of under 0.1 eV. Heat that electrons carry, which is most of a good metal's, is left out, and so is their scattering of phonons. In our test, InAs, InSb and black phosphorus, whose calculated gaps are under 0.1 eV, came within 13% of their measured conductivities. Cu, TiC and θ-TaN came within 15% of the lattice's part in published calculations that have that scattering, but W was 4 times as high. Al was about 2 to 3.5 times as high as published even without it. TiN, HfN, TaC and NbC, which were checked for their high values, were 4 to 9 times as high as published lattice parts.", "The conductivity would be 8% higher without four-phonon scattering, and 1% higher in the relaxation-time approximation.", "Our own correction for the longest sound waves, which phono3py's mesh samples poorly, gives 10% of the conductivity.", "The grains' walls are taken to scatter every phonon. The conductivity in grains includes 0.45 W/(m K) of tunnelling, which was calculated again with the walls' scattering added to the modes' widths. The values by axis within one grain include tunnelling.", "Tunnelling isn't calculated again for the mean values without four-phonon scattering and with one isotope of each element, but is held at 0.44 W/(m K).", "By the fitted force constants, the lowest optical mode at Γ is 85 cm⁻¹, with 100% of its kinetic energy on O (40% on O3 and 40% on O2); and the lowest mode of the waves that double the cell, at q = (0, 0, 1/2), is 45 cm⁻¹, moving the atoms mostly along b, with 43% of its kinetic energy on Te, 40% on In and 17% on O (11% on O3). A mode can be low because its atoms are heavy, so these shares needn't show which atom is held most loosely. But a separate calculation by frozen waves gave 26 cm⁻¹ for the lowest mode of the waves that double the cell. So at least one of the two calculations is off there, and the conductivity may be too.", "A separate calculation of its harmonic spectrum, by frozen waves, found no imaginary mode at its own wavevectors.", "The remaining notes are on the crystal's structure and ground state.", "The ground state's Fermi level lies about 1.1 eV below a gap of about 0.9 eV, with 2 holes between them for every 24 atoms.", "The crystal comes out as a metal with its U, which suits insulators: a U favours moments, and an order of charges or orbitals that would open a gap can be missed."]}, "run_times": {"this_property": ["Drawing of randomly displaced supercells: 2 s on 4 vCPUs (AMD EPYC).", "r²SCAN+U single point, 62 runs (spin-polarised): from 69 s (72 atoms, 24 k-points) to 8.8 min (120 atoms, 48 k-points) on 16 vCPUs (AMD EPYC), summing to 2.7 h.", "phono3py and FourPhonon, phonon Boltzmann transport with three-phonon scattering and randomly sampled four-phonon processes, after a fit of force constants to given forces (12 atoms, 686 three-phonon q-points): 4.3 min on 16 vCPUs (AMD EPYC).", "Together these used 45 vCPU-hours."]}}